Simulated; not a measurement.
{"formula": "Ba6Au5P", "space_group": "Immm", "property": "orbital make-up of the electronic states", "method": {"name": "r²SCAN, with Löwdin's projections of the states", "program": "our DFT code", "known_error": "In our tests on 61 crystals, our DFT code and VASP agreed within 0.05 eV on a centre and 1 point on a share nine times in ten, but another choice of orbitals often changes a share by 10 to 60% of itself, and typically moves a centre by 0.1 eV, or by 0.3 for an early metal's d and 0.7 for a metal's p."}, "notes": ["Our DFT code projects the states on free atoms' orbitals, made orthogonal by Löwdin's method, and our own script averages over energy, so counts and shares are approximate.", "A shell's centre is the mean energy of the middle 80% of its filled states, over all its element's atoms, and its marks are the means around their 10% and 90% points. Its count includes its share of the bonds, so a formally empty shell has one too.", "Energies are from the Fermi level, and states are counted down to −12 eV, or −17 for Ba 5p and P 3p. A shell may have gaps between its marks, so its centre is a mean and needn't be a level. Weight in a distant band can pull a mark far out, and the centre too.", "Densities of states are of both spins, and are converged to about 5%, except beside narrow peaks and in dips. Those at the Fermi level are averaged over about 0.1 eV, so beside a steep edge they take in its tail.", "The rest of the states lies in shells that aren't named, such as most elements' outer s, or in no orbital, as between the atoms. Most metals' empty p shells aren't projected on, so their neighbours' counts and shares take in part of that weight.", "The empty d shell of Ba is projected on for the shares, and not for the counts.", "The d shell of Ba is wide enough to take in part of the neighbours' states, so its weight at the Fermi level can be too high.", "These states are calculated without spin–orbit coupling, which would split Au 5d and Ba 5p."], "structure": {"cell": {"a": 5.593, "b": 7.947, "c": 16.963}, "sites": [["Ba", "4g", 0, 0.2631, 0], ["Ba", "8l", 0, 0.2446, 0.3382], ["Au", "2b", 0, 0.5, 0.5], ["Au", "4i", 0, 0, 0.167], ["Au", "4j", 0.5, 0, 0.3236], ["P", "2c", 0.5, 0.5, 0]], "relaxed_in": "r²SCAN", "starting_structure": "a calculated one from the Alexandria database"}, "values": {"filled_shells": {"Ba 5p": {"electrons_per_atom": 6.0, "centre_eV": -14.28, "lower_mark_eV": -14.7, "upper_mark_eV": -13.9}, "Au 5d": {"electrons_per_atom": 9.9, "centre_eV": -4.54, "lower_mark_eV": -4.8, "upper_mark_eV": -4.2}, "P 3p": {"electrons_per_atom": 4.9, "centre_eV": -1.82, "lower_mark_eV": -3.0, "upper_mark_eV": -1.3}}, "states_at_the_fermi_level_per_eV_per_atom": 0.71, "mean_states_per_eV_per_atom_in_ranges_from_the_fermi_level": {"−1.5 to 0 eV": 0.26, "−0.3 to 0 eV": 0.67, "0 to 0.3 eV": 0.68, "0 to 1.5 eV": 0.76}, "shares_at_the_fermi_level_percent": {"Ba 5d": 63, "P 3p": 3, "Au 5d": 2, "the rest": 31}, "states_at_the_fermi_level_per_eV_per_atom_of_its_element": {"Ba 5d": 0.9, "Au 5d": 0.041, "P 3p": 0.23}}, "ground_state": {"method": "r²SCAN", "program": "our DFT code", "energy_above_hull_meV_per_atom": 44, "magnetic_order": "none"}, "notes_on_the_results": {"notes": ["Within 1.5 eV of the Fermi level the density of states, per eV and atom and averaged over about 0.1 eV, is highest (1.19) at +1.20 eV. Within 1.5 eV of the Fermi level it is lowest (0.007) at −1.15 eV."]}, "run_times": {"this_property": ["Our DFT code, r²SCAN single point with density of states, 2 runs (12 atoms, 7×7×7 k-mesh, 13×13×13 k-mesh for the density of states): 85 to 91 s each on 16 vCPUs (AMD EPYC).", "Of these, the runs added for the analysis of the shells (methods run: r²SCAN) used 23 vCPU-minutes.", "Of these, the runs added for the analysis of the Fermi level (methods run: r²SCAN) used 24 vCPU-minutes.", "A calculation may also rest on runs that weren't added for it."]}}